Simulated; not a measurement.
{"formula": "VMnPd14", "space_group": "P4/mmm", "property": "relaxed structure and formation energy", "method": {"name": "r²SCAN", "program": "dft", "known_error": "On magnetic metals in our tests, it missed measured formation enthalpies by 0.08 eV per atom and volumes by 2% on average. Its competing phases and elements may have used any of our builds. Put on one zero, their energies agreed within 0.13 meV per atom in nine of ten, but about one magnetic run in fifty ended in another state."}, "notes": ["A learned potential took the relaxation's first steps, and DFT finished it. No distortion of lower symmetry was looked for, except any that an order of spins or orbitals brings, so the crystal may be unstable against one.", "The hull is built from a list of measured and predicted phases of these elements, in the same method. Most of those were relaxed by a learned potential and then loosely by DFT, which in a few left the potential's cell as it was.", "In our tests the cohesive energies of 22 transition metals missed by 0.4 eV per atom on average, and a compound carries its elements' errors in proportion.", "The states at the Fermi level are averaged over about 0.1 eV.", "A label such as Pd1 counts that element's sites, in the structure's order.", "The formation energy is relative to bcc V, antiferromagnetic δ-Mn (lower in r²SCAN than its usual form) and fcc Pd (ferromagnetic in r²SCAN, unlike the real metal; the moments lower that metal by about 10 meV per Pd atom).", "Our list of phases has no other structure of this formula, so none was compared.", "r²SCAN can give a metal moments that are too large, or that the real one lacks, and can choose the wrong order."], "values": {"formation_energy_eV_per_atom": -0.184, "energy_above_hull_meV_per_atom": 12, "cohesive_energy_eV_per_atom": 4.27, "band_gap_eV": 0.0, "states_at_fermi_level_per_eV_per_atom": 1.01, "unenhanced_sommerfeld_coefficient_mJ_per_K2_per_mol_of_atoms": 2.39, "density_g_per_cm3": 11.2, "volume_Å3_per_atom": 14.79, "magnetic_order": "ferrimagnetic", "kind_of_order_is_decided_in_this_method": true, "net_moment_μB_per_formula_unit": 5.01, "dimensions_of_bonding": 3, "is_polar": false, "nearest_neighbours_Å": {"V–Pd": 2.71, "Pd–Pd": 2.72, "Mn–Pd": 2.73}, "neighbours": {"V": "12 Pd (8 at 2.71 and 4 at 2.75 Å) [cuboctahedron]", "Mn": "12 Pd (8 at 2.73 and 4 at 2.75 Å) [cuboctahedron]", "Pd1, Pd2 and Pd3": "12 Pd at 2.75 to 2.81 Å [cuboctahedron]", "Pd4": "8 Pd at 2.72 Å, 2 V at 2.75 Å and 2 Mn at 2.75 Å [cuboctahedron]", "Pd5": "1 V at 2.71 Å, 10 Pd at 2.72 to 2.81 Å and 1 Mn at 2.73 Å [cuboctahedron]"}, "shortest_distances_of_other_pairs_Å": {"V–Mn": 3.89}, "lowest_mixture_of_other_formulas": [{"formula": "VPd8", "space_group": "I4/mmm", "share_of_atoms": 0.562, "formation_energy_eV_per_atom": -0.173, "structure_is_by_analogy": true}, {"formula": "MnPd7", "space_group": "Fm-3m", "share_of_atoms": 0.25, "formation_energy_eV_per_atom": -0.198, "structure_is_from": "OQMD"}, {"formula": "MnPd5", "space_group": "Cmmm", "share_of_atoms": 0.188, "formation_energy_eV_per_atom": -0.261, "structure_is_by_analogy": true}], "energy_above_that_mixture_meV_per_atom": 12}, "structure": {"cell": {"a": 5.505, "c": 7.81}, "sites": [["V", "1a", 0, 0, 0], ["Mn", "1c", 0.5, 0.5, 0], ["Pd", "1b", 0, 0, 0.5], ["Pd", "1d", 0.5, 0.5, 0.5], ["Pd", "2e", 0, 0.5, 0.5], ["Pd", "2f", 0, 0.5, 0], ["Pd", "8r", 0.248, 0.248, 0.2432]], "relaxed_in": "r²SCAN", "before_relaxation": {"source": "a calculated one from the Alexandria database", "space_group": "P4/mmm", "cell": {"a": 5.571, "c": 7.805}, "sites": [["V", "1a", 0, 0, 0], ["Mn", "1c", 0.5, 0.5, 0], ["Pd", "1b", 0, 0, 0.5], ["Pd", "1d", 0.5, 0.5, 0.5], ["Pd", "2e", 0, 0.5, 0.5], ["Pd", "2f", 0, 0.5, 0], ["Pd", "8r", 0.2479, 0.2479, 0.242]]}}, "run_times": {"relaxation_and_ground_state": ["The learned potential PET-OMat, first guess at the structure, which DFT may not use (16 atoms): 8 s on 4 vCPUs (AMD EPYC).", "r²SCAN single point, 5 runs (16 atoms, spin-polarised): from 30 s (36 k-points) to 71 s (200 k-points, light settings) on 4 vCPUs (Intel Xeon), summing to 4.3 min.", "r²SCAN single point, 9 runs (spin-polarised): from 18 s (16 atoms, 256 k-points, light settings) to 1.8 min (32 atoms, 96 k-points, light settings) on 16 vCPUs, summing to 9.5 min.", "r²SCAN relaxation (16 atoms, 150 k-points, spin-polarised, 6 steps): 1.9 min on 16 vCPUs (Intel Xeon).", "r²SCAN single point with band energies (16 atoms, 864 k-points, bands at 100 k-points, spin-polarised): 81 s on 16 vCPUs (Intel Xeon).", "Together these used 3.7 vCPU-hours."]}}